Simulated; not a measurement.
{"formula": "Cu2InBr8", "space_group": "C2/m", "property": "magnetic ground state among collinear orders", "method": {"name": "r²SCAN+rVV10", "program": "dft", "known_error": "On oxides and halides that come out as metals without a U in our tests, it told rightly whether a magnet has a net moment or is an antiferromagnet in 25 of 44, and gave moments to 32 of 38 that have no magnetic order. Its competing phases and elements may have used any of our builds. Put on one zero, their energies agreed within 0.13 meV per atom in nine of ten, but about one magnetic run in fifty ended in another state."}, "notes": ["The moments are spins alone, and a site's is that within a sphere whose radius is about 0.4 of its atom's shortest bond.", "A label such as Br3 counts that element's sites, in the structure's order.", "Without a U, r²SCAN+rVV10 can turn an insulating oxide or halide with moments into a metal.", "r²SCAN+rVV10 can give a metal moments that are too large, or that the real one lacks, and can choose the wrong order."], "caution": "Some of these results are doubtful; see the notes after them.", "values": {"magnetic_order": "ferromagnetic", "kind_of_order_is_decided_in_this_method": true, "net_moment_μB_per_formula_unit": 1.0, "magnetisation_T": 0.035, "site_moments_μB": {"Cu": 0.27, "Br3": 0.06}, "spin_polarisation_at_fermi_level_percent": -100, "whole_band_gap_of_the_insulating_spin_eV": 1.22, "list_of_orders": [{"order": "parallel spins", "energy_meV_per_magnetic_atom": 0}, {"order": "spins opposed in all of the Cu–Cu pairs at 4.08 Å, none at 5.59 Å and all at 6.46 Å", "energy_meV_per_magnetic_atom": 5.0}, {"order": "spins opposed in none of the Cu–Cu pairs at 4.08 Å, half at 5.59 Å and none at 6.46 Å", "energy_meV_per_magnetic_atom": 5.1}, {"order": "spins opposed in all of the Cu–Cu pairs at 4.08 Å, all at 5.59 Å and all at 6.46 Å", "energy_meV_per_magnetic_atom": 6.1}]}, "structure": {"cell": {"a": 10.987, "b": 9.899, "c": 6.457, "beta": 107.02}, "sites": [["Cu", "4i", 0.1912, 0, 0.6486], ["In", "2a", 0, 0, 0], ["Br", "4i", 0.2353, 0, 0.319], ["Br", "4i", 0.4223, 0, 0.8176], ["Br", "8j", 0.0973, 0.1815, 0.792]], "relaxed_in": "r²SCAN+rVV10", "starting_structure": "a calculated one from the Alexandria database"}, "ground_state": {"method": "r²SCAN+rVV10", "program": "dft", "energy_above_hull_meV_per_atom": 119}, "notes_on_the_results": {"notes": ["By their coarse meshes of k-points, the list's energies can be several meV off.", "The polarisation is averaged over about 0.1 eV, and is negative since it favours the minority spin.", "This is the lowest state found from 19 collinear starts. The list's distances and energies, per Cu, are from rougher runs with fewer k-points, on the structure relaxed from parallel spins. With the two compared states relaxed and with the full k-points, the best other state lies 4.8 meV per Cu higher. The list leaves out further states, from +7.4 up.", "The ground state's Fermi level lies about 0.2 eV below a gap of about 0.7 eV, with 1 hole between them for every 11 atoms. It is a half-metal, with its gap in the majority spin."]}}